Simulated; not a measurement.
{"formula": "La2IrGe2", "space_group": "C2/m", "property": "relaxed structure and formation energy", "method": {"name": "r²SCAN", "program": "dft", "known_error": "On alloys and other crystals with few anions or none in our tests, it missed measured formation enthalpies by 0.05 eV per atom and volumes by 1.5% on average. Its competing phases and elements may have used any of our builds. Put on one zero, their energies agreed within 0.13 meV per atom in nine of ten, but about one magnetic run in fifty ended in another state."}, "notes": ["The values with spin–orbit coupling rest on a further run, with no atom moved. All the others leave it out.", "The hull is built from a list of measured and predicted phases of these elements, in the same method. Most of those were relaxed by a learned potential and then loosely by DFT, which in a few left the potential's cell as it was.", "In our tests the cohesive energies of 22 transition metals missed by 0.4 eV per atom on average, and a compound carries its elements' errors in proportion.", "The states at the Fermi level are averaged over about 0.1 eV.", "A label such as La1 counts that element's sites, in the structure's order.", "The formation energy is relative to double hcp La, fcc Ir and diamond Ge."], "values": {"formation_energy_eV_per_atom": -0.931, "energy_above_hull_meV_per_atom": 19, "cohesive_energy_eV_per_atom": 5.48, "band_gap_eV": 0.0, "states_at_fermi_level_per_eV_per_atom": 0.65, "unenhanced_sommerfeld_coefficient_mJ_per_K2_per_mol_of_atoms": 1.53, "density_g_per_cm3": 8.56, "volume_Å3_per_atom": 23.88, "magnetic_order": "none", "formation_energy_with_spin_orbit_eV_per_atom": -0.932, "band_gap_with_spin_orbit_eV": 0.0, "states_at_fermi_level_with_spin_orbit_per_eV_per_atom": 0.65, "dimensions_of_bonding": 3, "is_polar": false, "nearest_neighbours_Å": {"Ir–Ge": 2.52, "La–Ir": 3.07, "La–Ge": 3.14}, "neighbours": {"La1": "7 Ge at 3.14 to 3.54 Å, 4 Ir (1 at 3.21, 2 at 3.31 and 1 at 3.51 Å) and 4 La (1 at 3.55, 1 at 3.81 and 2 at 3.97 Å)", "La2": "2 Ir at 3.07 Å, 6 Ge at 3.15 to 3.40 Å and 6 La (1 at 3.81, 3 at 3.96 and 2 at 3.97 Å)", "Ir": "4 Ge (2 at 2.52, 1 at 2.59 and 1 at 2.69 Å) and 6 La at 3.07 to 3.51 Å", "Ge1": "3 Ir (2 at 2.52 and 1 at 2.69 Å), 6 La at 3.14 to 3.54 Å and 2 Ge at 3.30 Å", "Ge2": "1 Ir at 2.59 Å, 1 Ge at 2.63 Å (Ir–Ge–Ge 112°) and 7 La at 3.16 to 3.40 Å"}, "lowest_mixture_of_other_formulas": [{"formula": "LaIrGe", "space_group": "P2_13", "share_of_atoms": 0.48, "formation_energy_eV_per_atom": -0.943, "structure_is_by_analogy": true}, {"formula": "La4Ge3", "space_group": "I-43d", "share_of_atoms": 0.28, "formation_energy_eV_per_atom": -0.974, "structure_is_by_analogy": true}, {"formula": "La2IrGe3", "space_group": "P6/mmm", "share_of_atoms": 0.24, "formation_energy_eV_per_atom": -0.936, "structure_is_by_analogy": true}], "energy_above_that_mixture_meV_per_atom": 19}, "structure": {"cell": {"a": 11.39, "b": 4.375, "c": 10.704, "beta": 116.41}, "sites": [["La", "4i", 0.0077, 0, 0.3382], ["La", "4i", 0.1923, 0, 0.1165], ["Ir", "4i", 0.2776, 0, 0.6699], ["Ge", "4i", 0.3246, 0, 0.4446], ["Ge", "4i", 0.4923, 0, 0.1189]], "relaxed_in": "r²SCAN", "before_relaxation": {"source": "a guess, made by putting other elements into a structure that a learned potential had relaxed, and scaling its cell", "space_group": "C2/m", "cell": {"a": 10.985, "b": 4.479, "c": 10.795, "beta": 117.06}, "sites": [["La", "4i", 0.0065, 0, 0.3293], ["La", "4i", 0.1895, 0, 0.1182], ["Ir", "4i", 0.2722, 0, 0.664], ["Ge", "4i", 0.3509, 0, 0.4476], ["Ge", "4i", 0.4804, 0, 0.1162]]}}, "notes_on_the_results": {"notes": ["DFT reaches this structure both by itself and after a learned potential has taken the relaxation's first steps. No distortion of lower symmetry was looked for, except any that an order of spins or orbitals brings, so the crystal may be unstable against one.", "Another structure of this formula, one from Alexandria in space group C2/m too but with its atoms arranged differently, lies 18 meV per atom below the crystal. That structure has a formation energy of −0.950 eV per atom and 24.3 Å³ per atom, and is listed with 10 atoms in its primitive cell. On its own mesh of k-points, that structure's gap is zero in r²SCAN.", "No lower state came from starting with parallel or opposed spins."]}, "run_times": {"relaxation_and_ground_state": ["The learned potential PET-MAD, first guess at the structure, which DFT may not use (10 atoms): 12 s on 4 vCPUs (AMD EPYC).", "r²SCAN single point, 3 runs (10 atoms): from 19 s (200 k-points, light settings) to 36 s (50 k-points, spin-polarised) on 4 vCPUs (AMD EPYC), summing to 77 s.", "r²SCAN single point, 9 runs: from 13 s (10 atoms, 200 k-points, spin-polarised, light settings) to 36 s (20 atoms, 100 k-points, spin-polarised, light settings) on 16 vCPUs (AMD EPYC), summing to 2.9 min.", "r²SCAN relaxation, 2 runs (10 atoms): 12 s (72 k-points, 7 steps) and 21 s (196 k-points, 8 steps) on 16 vCPUs (AMD EPYC).", "r²SCAN single point with band energies (10 atoms, 200 k-points, bands at 278 k-points): 26 s on 16 vCPUs (AMD EPYC).", "r²SCAN single point with density of states (10 atoms, 100 k-points, 800-point k-mesh for the density of states): 15 s on 16 vCPUs (AMD EPYC).", "r²SCAN+SOC single point with density of states (10 atoms, 100 k-points, 800-point k-mesh for the density of states): 55 s on 16 vCPUs (AMD EPYC).", "Together these used 86 vCPU-minutes."]}}